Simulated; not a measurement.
{"formula": "K3NaSe4", "space_group": "Immm", "property": "refractive index and optical absorption", "method": {"name": "r²SCAN+rVV10 by independent particles, moved to HSE06's gap, without excitons, local fields, phonons or spin–orbit coupling", "program": "dft", "known_error": "In our tests on 54 crystals with direct gaps over 1.2 eV, it missed the refractive index measured below the gap by 3% on average, while Abbe numbers were about a quarter too high, and absorption near the edge was often only half the measured."}, "notes": ["Local fields, which are strong in a molecule or a molecular ion, would lower the index most along its bonds, and can halve the birefringence.", "The onsets share the error of HSE06's gap. In our tests on 150 semiconductors to which it gave 1 to 4 eV, HSE06 missed the measured gap by 0.3 eV on average, and was up to about 1 eV too narrow in ionic ones.", "Coordinates of k are in the reciprocal axes of the conventional cell."], "caution": "Some of these results are doubtful; see the notes after them.", "values": {"refractive_index_at_long_wavelengths": 1.95, "electronic_permittivity": 3.81, "refractive_index_at_589_nm": 2.05, "refractive_index_at_589_nm_by_polarisation": {"along a": 1.81, "along b": 2.4, "along c": 1.9}, "birefringence_at_long_wavelengths": 0.452, "birefringence_at_589_nm": 0.585, "abbe_number": null, "onset_of_direct_absorption_at_1_per_μm_eV": 2.2, "onset_above_band_gap_eV": 0.93, "onset_of_direct_absorption_at_10_per_μm_eV": 4.23, "direct_absorption_at_589_nm_per_μm": 0.51, "efficiency_of_an_ideal_solar_cell_0.5_μm_thick_by_direct_absorption_percent": 8.0}, "structure": {"cell": {"a": 4.853, "b": 5.939, "c": 17.832}, "sites": [["K", "2a", 0, 0, 0], ["K", "4j", 0.5, 0, 0.2966], ["Na", "2c", 0.5, 0.5, 0], ["Se", "8l", 0, 0.2982, 0.3758]], "relaxed_in": "r²SCAN+rVV10", "starting_structure": "a calculated one from the Alexandria database"}, "ground_state": {"method": "r²SCAN+rVV10", "program": "dft", "energy_above_hull_meV_per_atom": 61, "magnetic_order": "none"}, "notes_on_the_results": {"notes": ["Every transition is moved up by 0.67 eV, which makes the least direct gap 1.74 eV, as in HSE06. The band gap in HSE06 is 1.27 eV, and without phonons nothing is absorbed between the two.", "The transition across r²SCAN+rVV10's least direct gap, at a point near k = (0, 0.5, 0), is forbidden or nearly so: its Kane energy 2|p|²/m is under 0.01 eV. The first transition at that point whose mean Kane energy is 1 eV or more lies 2.46 eV higher.", "Direct absorption that is under 1 per μm, but can still matter in a thick piece, begins at the least direct gap of 1.74 eV.", "Some polarisation reaches 1 per μm at 1.89 eV, and each has done so by 2.98 eV. But they don't all reach it at once until 3.29 eV. By axis, it is first reached at 1.89 eV along a, 2.97 eV along b and 2.18 eV along c.", "Up to 9 eV, the mean ε₂, smoothed by 0.1 eV, has peaks of 7.4 at 4.7 eV and 5.7 at 7.2 eV.", "Light of 589 nm lies above the direct gap, so the index there is the real part of a complex one, which we haven't tested and which can change fast with the wavelength. The mean index rises by 0.0219 from 656 to 486 nm, for an Abbe number of 48.0, which doesn't count, since the crystal absorbs at or near those wavelengths.", "Sunlight (AM1.5G) offers 36.8 mA/cm² above the band gap of 1.27 eV, of which a film 500 nm thick on a mirror, with no reflection at its front, absorbs 9.2 by direct transitions. With only the radiative loss of a perfect absorber with that gap, a film's efficiency would be 8.0%. With so indirect a gap a real film also absorbs with a phonon's help, as silicon does, and could be far more efficient.", "The remaining notes are on the crystal's structure and ground state.", "At its size, the gap in r²SCAN+rVV10 is typically 20 to 40% too narrow, by our tests, and can be under half the real one."]}, "run_times": {"this_property": ["HSE06 single point with band energies (8 atoms, 64 k-points, bands at 3 k-points): 20 s on 16 vCPUs (AMD EPYC).", "r²SCAN+rVV10 single point with independent-particle optics (8 atoms, 144 k-points, 95 bands, k·p interpolation between the k-points): 59 s on 4 vCPUs (Intel Xeon).", "r²SCAN+rVV10 single point with independent-particle optics (8 atoms, 144 k-points, 1 k-point for the optics, 14 empty bands): 27 s on 4 vCPUs (Intel Xeon).", "Together these used 11 vCPU-minutes."]}}